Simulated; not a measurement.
{"material": "amorphous SiO₂/largely crystalline HfO₂ with an oxide layer of 50% In and 50% Na", "family": "dipole layers between amorphous silica and largely crystalline hafnia", "design": {"dopant": "Na", "codopant": "In", "share": 50}, "added_cations_1e14_per_cm2": {"In": 3.63, "Na": 3.63}, "method": "Learned potentials made this structure. NEP89 quenched the two films, and PET-MAD relaxed them, and then, with every mass set to 25 u, melted the middle of the stack at 5000 K, held it at 3200 K for 4.5 ps, cooled it to 1400 K in 9 ps and then to 100 K, and relaxed it. r²SCAN at 500 eV (PAW, Γ point, dipole correction) then relaxed it for up to 12 steps, towards 0.12 eV/Å. Atoms tagged 0 stayed where the potentials put them, and those tagged 2 moved as one body. The undoped stacks' and crystalline oxides' values were calculated beforehand in the DFT code, with the same PAW files. A threshold shift is the vacuum step of a blank, which is the same stack with a layer of HfO₂, less this stack's.", "check_against_measurements": "This method missed its check: for six elements, differences between mean shifts were 0.32 V off, where 0.25 was allowed and predicting no change gives 0.44. That supports a large change's direction, and not its size. The other quantities are unchecked. No measured shift was compared for In. No measured shift was compared for Na.", "limits": "There is no silicon channel, gate metal or fixed charge, and the layer was put at the interface by hand. The potentials have no explicit long-range electrostatics. PET-MAD's energies favour large dipoles more than r²SCAN's do, so it probably exaggerates differences between layers. The slab's free faces can set its gap. The melt's height is fixed by an assumed volume for each oxide, which the added thickness mostly repeats.", "note": "This is one small glass. Its step scatters from glass to glass by 0.6 to 1.2 V, depending on the layer, so only the mean of many is a prediction. A state's shares are as the DFT code divides it among the atoms, and another division would give other shares.", "zero_of_the_shifts": "The blank only adds HfO₂ to HfO₂, which should shift nothing, yet its vacuum step lies 0.26 ± 0.05 V from that of the stack with no layer, for an unknown cause. So the zero of these shifts is unsure by about that much, and those from the blank were mostly more negative than the measured ones.", "threshold_shift_of_all_cells_V": {"mean": -0.918, "standard_error": 0.085, "cells": 128, "mean_from_the_stack_with_no_layer": -0.653}, "r2SCAN": {"vacuum_step_hafnia_less_silica_eV": -0.436, "slab_gap_eV": 3.111, "highest_filled_state_shares": {"O": 0.94, "Si": 0.0, "Hf": 0.01, "Na": 0.01, "In": 0.04}, "lowest_empty_state_shares": {"O": 0.55, "Si": 0.04, "Hf": 0.06, "Na": 0.07, "In": 0.29}, "threshold_shift_V": -1.422, "largest_force_left_eV_per_angstrom": 0.869, "dopants": {"In": {"effective_coordination_number": 4.4, "oxygen_bond_angstrom": 2.112, "share_of_its_oxygens_on_Si": 0.5, "share_of_its_oxygens_on_Hf": 0.44}, "Na": {"effective_coordination_number": 4.4, "oxygen_bond_angstrom": 2.444, "share_of_its_oxygens_on_Si": 0.58, "share_of_its_oxygens_on_Hf": 0.42}}, "Si_O_Si_bridges": 43, "oxygens_on_one_Si": 10, "O_O_bonds": 0}, "structure_from_the_learned_potentials": {"cell_angstrom": [10.5, 10.5, 29.0], "elements": "O O Si O Si O O O O O Si Si O O O O O O O Si O O Si O O O O O Si O O O O Si O Si O Si O O Si O O O Si O O O Si O Si Si Si Si Si O O O O O O O O O Si Si Si Si O Si O Si Hf O O O Hf Hf O O O O O O Hf Hf O O O O O O O O O O O O O O O Hf Hf O O Hf Hf O O Hf Hf O O O Hf O O Hf Hf Hf O Hf O O O O O Hf O O Hf Hf O Hf O O O O Hf Hf O O Hf Hf O Na O O In Na Na O In In O In Na O O O", "tags": "0001001101111000001110110011010100000101011001001011111111001111100000001122122121212221211112212222221121111222212211221121211222112111121211121111111111111111", "positions_angstrom": [[3.497, 2.172, 6.45], [4.709, 10.22, 8.777], [0.591, 2.062, 8.812], [7.412, 2.577, 9.41], [2.102, 1.363, 6.46], [1.678, 7.81, 5.353], [0.795, 2.031, 10.411], [2.034, 1.871, 12.715], [9.574, 1.588, 8.469], [8.615, 0.807, 10.791], [6.04, 3.376, 9.314], [10.321, 5.528, 11.973], [5.388, 3.701, 10.74], [1.025, 2.388, 5.795], [9.637, 4.157, 6.543], [4.038, 8.484, 6.005], [7.383, 0.137, 8.419], [5.687, 0.768, 6.61], [4.683, 8.312, 10.706], [4.995, 5.062, 11.529], [10.466, 6.058, 10.42], [10.448, 8.305, 9.085], [4.77, 9.927, 10.501], [6.246, 6.06, 11.42], [1.365, 6.654, 7.733], [8.922, 6.267, 8.164], [8.233, 7.429, 10.291], [2.28, 7.795, 10.036], [2.509, 8.99, 6.111], [6.502, 2.461, 17.778], [2.26, 10.498, 5.585], [3.553, 0.134, 11.33], [4.19, 7.248, 8.381], [8.236, 1.189, 9.287], [9.948, 6.637, 5.818], [6.011, 10.142, 7.752], [7.526, 5.428, 6.124], [3.809, 7.226, 9.937], [5.747, 3.474, 6.525], [8.136, 10.426, 13.11], [4.978, 2.168, 7.065], [8.676, 5.555, 12.188], [0.536, 4.07, 12.052], [4.911, 2.234, 8.708], [9.001, 5.64, 6.672], [7.498, 7.939, 12.647], [5.216, 6.1, 6.485], [1.629, 1.094, 8.009], [0.713, 2.458, 11.97], [0.963, 3.523, 8.172], [6.879, 9.46, 12.748], [9.534, 6.991, 9.451], [8.443, 1.318, 12.334], [3.136, 0.602, 12.907], [7.678, 6.712, 11.623], [3.815, 5.809, 10.688], [6.012, 9.286, 14.077], [2.486, 9.861, 13.735], [6.573, 4.87, 8.578], [2.074, 9.091, 7.663], [7.373, 2.442, 12.692], [6.152, 10.124, 11.399], [9.936, 1.827, 12.784], [4.38, 1.283, 13.643], [6.431, 3.641, 16.62], [6.244, 4.941, 6.971], [4.938, 7.596, 7.013], [1.471, 7.997, 8.658], [6.199, 8.6, 7.285], [1.042, 6.544, 6.134], [1.518, 5.007, 5.85], [0.704, 3.779, 6.57], [1.247, 6.638, 18.147], [4.639, 7.882, 19.83], [6.37, 6.569, 21.832], [9.87, 4.046, 21.642], [8.338, 6.618, 18.001], [8.119, 5.454, 22.124], [8.115, 9.333, 23.578], [1.271, 7.94, 19.692], [6.369, 4.045, 21.641], [8.097, 5.192, 19.714], [2.869, 6.569, 21.834], [0.794, 1.651, 16.086], [4.619, 5.455, 22.124], [1.118, 0.206, 22.11], [8.122, 6.894, 23.644], [1.121, 10.489, 19.979], [9.868, 1.326, 21.824], [9.583, 2.591, 17.809], [6.358, 7.452, 17.915], [8.158, 7.954, 19.633], [4.718, 5.237, 20.004], [4.616, 9.334, 23.582], [4.619, 6.893, 23.647], [1.292, 2.742, 19.141], [6.366, 9.297, 21.629], [4.617, 4.08, 23.593], [9.869, 6.572, 21.822], [4.617, 1.638, 23.639], [9.869, 9.3, 21.627], [6.37, 8.044, 23.215], [6.283, 3.711, 19.538], [4.609, 10.374, 19.946], [2.869, 9.295, 21.628], [9.521, 2.671, 15.778], [9.82, 3.96, 19.429], [8.091, 10.443, 20.022], [4.476, 2.78, 19.438], [1.118, 5.454, 22.123], [9.869, 8.042, 23.209], [1.12, 4.08, 23.595], [1.118, 1.638, 23.641], [5.269, 3.285, 15.576], [2.869, 8.043, 23.215], [2.868, 1.321, 21.823], [10.062, 5.282, 17.915], [6.376, 9.012, 19.498], [9.869, 2.788, 23.222], [6.368, 2.787, 23.221], [3.115, 7.786, 17.854], [0.892, 1.118, 18.002], [8.117, 4.08, 23.597], [8.058, 2.653, 19.791], [2.867, 4.045, 21.639], [6.038, 4.861, 17.699], [2.912, 5.227, 18.024], [4.617, 0.205, 22.109], [1.114, 6.893, 23.645], [6.368, 1.321, 21.826], [8.065, 1.15, 18.342], [2.941, 9.212, 19.48], [8.118, 1.638, 23.643], [4.635, 6.5, 18.398], [1.079, 5.196, 19.99], [4.496, 9.952, 16.326], [0.061, 4.194, 15.072], [1.117, 9.333, 23.581], [2.863, 3.927, 19.567], [8.118, 0.208, 22.109], [9.763, 10.474, 18.075], [6.671, 10.219, 17.904], [9.928, 9.066, 19.549], [2.868, 2.787, 23.219], [0.398, 6.554, 13.071], [4.564, 1.046, 17.988], [2.355, 10.296, 17.741], [8.066, 1.119, 15.999], [5.608, 2.89, 13.582], [2.203, 3.098, 14.909], [6.699, 7.131, 14.786], [4.662, 4.642, 13.023], [6.364, 10.431, 15.766], [2.717, 9.089, 15.915], [9.997, 7.772, 17.981], [10.301, 6.241, 15.123], [1.459, 8.403, 12.311], [1.378, 7.324, 16.05], [8.501, 6.765, 15.98], [7.848, 3.906, 15.933]]}, "structure_after_r2SCAN": {"cell_angstrom": [10.5, 10.5, 29.0], "elements": "O O Si O Si O O O O O Si Si O O O O O O O Si O O Si O O O O O Si O O O O Si O Si O Si O O Si O O O Si O O O Si O Si Si Si Si Si O O O O O O O O O Si Si Si Si O Si O Si Hf O O O Hf Hf O O O O O O Hf Hf O O O O O O O O O O O O O O O Hf Hf O O Hf Hf O O Hf Hf O O O Hf O O Hf Hf Hf O Hf O O O O O Hf O O Hf Hf O Hf O O O O Hf Hf O O Hf Hf O Na O O In Na Na O In In O In Na O O O", "tags": "0001001101111000001110110011010100000101011001001011111111001111100000001122122121212221211112212222221121111222212211221121211222112111121211121111111111111111", "positions_angstrom": [[3.497, 2.172, 6.45], [4.709, 10.22, 8.777], [0.591, 2.062, 8.812], [7.41, 2.577, 9.395], [2.102, 1.363, 6.46], [1.678, 7.81, 5.353], [0.815, 2.121, 10.401], [2.229, 2.197, 12.625], [9.574, 1.588, 8.469], [8.632, 0.85, 10.794], [6.041, 3.377, 9.313], [10.262, 5.61, 11.953], [5.413, 3.716, 10.745], [1.025, 2.388, 5.795], [9.637, 4.157, 6.543], [4.038, 8.484, 6.005], [7.383, 0.137, 8.419], [5.687, 0.768, 6.61], [4.588, 8.389, 10.743], [5.057, 5.134, 11.45], [10.429, 6.0, 10.36], [10.448, 8.305, 9.085], [4.762, 9.991, 10.473], [6.253, 6.168, 11.143], [1.365, 6.654, 7.733], [8.922, 6.267, 8.164], [8.276, 7.55, 10.248], [2.264, 7.782, 10.03], [2.509, 8.99, 6.111], [6.044, 3.204, 17.435], [2.26, 10.498, 5.585], [3.607, 0.324, 11.246], [4.19, 7.248, 8.381], [8.236, 1.189, 9.287], [9.948, 6.637, 5.818], [6.011, 10.142, 7.752], [7.526, 5.428, 6.124], [3.804, 7.254, 9.942], [5.747, 3.474, 6.525], [8.066, 10.478, 13.086], [4.978, 2.168, 7.065], [8.61, 5.626, 12.118], [0.502, 4.158, 12.132], [4.911, 2.234, 8.708], [9.001, 5.64, 6.672], [7.431, 7.989, 12.579], [5.216, 6.1, 6.485], [1.629, 1.094, 8.009], [0.784, 2.56, 11.955], [0.963, 3.523, 8.172], [6.825, 9.513, 12.669], [9.543, 6.999, 9.436], [8.523, 1.358, 12.346], [3.261, 0.878, 12.798], [7.658, 6.801, 11.528], [3.808, 5.817, 10.652], [5.812, 9.325, 13.887], [2.417, 10.198, 13.546], [6.573, 4.87, 8.578], [2.074, 9.091, 7.663], [7.65, 2.624, 12.847], [6.19, 10.17, 11.27], [10.08, 1.756, 12.733], [4.633, 1.399, 13.48], [5.591, 4.217, 16.24], [6.244, 4.941, 6.971], [4.938, 7.596, 7.013], [1.471, 7.997, 8.658], [6.199, 8.6, 7.285], [1.042, 6.544, 6.134], [1.518, 5.007, 5.85], [0.704, 3.779, 6.57], [0.739, 7.346, 17.817], [4.133, 8.642, 19.397], [5.89, 7.353, 21.384], [9.39, 4.83, 21.194], [7.861, 7.367, 17.634], [7.64, 6.238, 21.676], [7.636, 10.117, 23.13], [0.762, 8.726, 19.32], [5.89, 4.828, 21.192], [7.56, 5.928, 19.221], [2.39, 7.352, 21.385], [0.166, 2.255, 15.553], [4.139, 6.238, 21.676], [0.638, 0.99, 21.662], [7.643, 7.678, 23.196], [0.642, 11.285, 19.512], [9.389, 2.109, 21.376], [8.983, 3.342, 17.232], [5.899, 8.138, 17.549], [7.692, 8.716, 19.25], [4.246, 5.993, 19.562], [4.137, 10.118, 23.133], [4.14, 7.677, 23.199], [0.757, 3.521, 18.606], [5.887, 10.081, 21.18], [4.138, 4.864, 23.145], [9.39, 7.355, 21.374], [4.137, 2.422, 23.19], [9.39, 10.084, 21.178], [5.89, 8.827, 22.766], [5.822, 4.468, 19.119], [4.118, 11.146, 19.495], [2.39, 10.078, 21.179], [8.911, 3.173, 15.207], [9.331, 4.655, 18.951], [7.622, 11.21, 19.589], [3.994, 3.534, 18.995], [0.638, 6.238, 21.674], [9.39, 8.826, 22.761], [0.64, 4.864, 23.146], [0.639, 2.421, 23.192], [4.346, 3.582, 15.485], [2.39, 8.827, 22.767], [2.388, 2.105, 21.374], [9.573, 6.003, 17.492], [5.883, 9.729, 19.086], [9.389, 3.571, 22.774], [5.889, 3.571, 22.772], [2.544, 8.488, 17.506], [0.386, 1.843, 17.499], [7.638, 4.864, 23.148], [7.632, 3.406, 19.368], [2.388, 4.828, 21.191], [5.395, 5.557, 17.174], [2.43, 5.937, 17.596], [4.138, 0.989, 21.66], [0.634, 7.677, 23.196], [5.889, 2.105, 21.378], [7.562, 1.866, 17.897], [2.456, 9.994, 19.056], [7.639, 2.422, 23.194], [4.123, 7.241, 17.972], [0.601, 5.952, 19.546], [4.087, 10.259, 16.105], [-0.667, 4.77, 14.651], [0.638, 10.117, 23.132], [2.382, 4.648, 19.113], [7.639, 0.992, 21.661], [9.274, 11.216, 17.619], [6.202, 10.907, 17.504], [9.449, 9.831, 19.119], [2.389, 3.571, 22.77], [0.311, 6.789, 12.9], [4.083, 1.782, 17.399], [1.866, 11.058, 17.258], [7.431, 1.693, 15.582], [5.767, 3.115, 13.715], [1.87, 3.827, 14.737], [6.163, 6.951, 14.44], [4.858, 4.87, 12.996], [5.884, 10.756, 15.383], [2.253, 9.613, 15.627], [9.519, 8.518, 17.566], [9.808, 6.813, 14.844], [1.568, 8.542, 12.237], [0.888, 7.891, 15.687], [7.985, 7.333, 15.612], [6.779, 4.351, 15.135]]}, "run_times": ["melt and quench of 2 cells with the learned potential PET-MAD, 64 runs (160 atoms): 1,886 to 6,805 s each on 4 vCPUs (AMD EPYC, Intel Xeon).", "r²SCAN relaxation, 128 runs (160 atoms): 115 to 591 s each on 16 vCPUs (AMD EPYC, Intel Xeon).", "HSE06 single point, 4 runs (160 atoms): 429 to 851 s each on 16 vCPUs (AMD EPYC, Intel Xeon)."]}